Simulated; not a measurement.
{"formula": "BaZn2SnBi", "space_group": "P4/nmm", "property": "Mössbauer parameters", "of": {"nucleus": "119Sn"}, "method": {"name": "r²SCAN+rVV10", "program": "dft", "known_error": "In our tests its isomer shifts missed 27 measured ones by 0.12 mm/s on average, and its splittings were typically a quarter off, and too large for tin(II)."}, "notes": ["The parameters are for atoms at rest. Velocities are for the γ ray of 23.87 keV. The splitting has the sign of eQVzz, for the excited level's tabulated quadrupole moment Q of −132 mb (Stone, IAEA, INDC(NDS)-0833, 2021).", "The isomer shift is against CaSnO₃ or SnO₂, from the density at the nucleus by a straight line that is fitted to the measured shifts of 27 sites. How well it ranks similar crystals hasn't been tested.", "Spin–orbit coupling is left out, which can move the gradients at and beside Sn and Bi. In our tests it moved some heavy elements' by next to nothing, and Bi's in Bi₂Se₃ by over half."], "values": {"sites": {"Sn": {"isomer_shift_mm_per_s": 1.79, "quadrupole_splitting_mm_per_s": -0.04, "Vzz_1e21_V_per_m2": 0.49, "asymmetry": 0, "Vzz_axis": "along c (towards a neighbouring Zn)"}}}, "structure": {"origin_choice": 2, "cell": {"a": 4.925, "c": 10.951}, "sites": [["Ba", "2c", 0.25, 0.25, 0.2342], ["Zn", "2a", 0.75, 0.25, 0], ["Zn", "2c", 0.25, 0.25, 0.6395], ["Sn", "2c", 0.25, 0.25, 0.8779], ["Bi", "2b", 0.75, 0.25, 0.5]], "relaxed_in": "r²SCAN+rVV10", "starting_structure": "a calculated one, made by putting other elements into a structure from the Materials Project or the Crystallography Open Database and relaxing it with the learned potential PET-OMat"}, "ground_state": {"method": "r²SCAN+rVV10", "program": "dft", "energy_above_hull_meV_per_atom": 25, "magnetic_order": "none"}, "notes_on_the_results": {"notes": ["By Löwdin's projections, Sn's valence shell holds 1.54 s and 3.66 p electrons, of which the p orbital along the axis of Vzz holds 1.21 electrons, and the two across it 1.22 each on average. These counts move charge from anions to cations, so they compare only between sites with like neighbours, and to about 0.03 electron. In our tests an imbalance of under 0.2 electron followed the gradient poorly. In a few test crystals an s electron was worth about +3.6 mm/s of shift, and a p electron −0.4."]}, "run_times": {"this_property": ["r²SCAN+rVV10 single point with electric field gradients, 2 runs (10 atoms): 12 s (648 k-points) and 20 s (1,440 k-points) on 16 vCPUs (AMD EPYC).", "r²SCAN+rVV10 single point (10 atoms, 384 k-points): 35 s on 4 vCPUs (AMD EPYC).", "Together these used 11 vCPU-minutes."]}}